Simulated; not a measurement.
{"material": "amorphous SiO₂/largely crystalline HfO₂ with an oxide layer of 75% Gd and 25% Ge", "family": "dipole layers between amorphous silica and largely crystalline hafnia", "design": {"dopant": "Ge", "codopant": "Gd", "share": 75}, "added_cations_1e14_per_cm2": {"Gd": 5.44, "Ge": 1.81}, "method": "Learned potentials made this structure. NEP89 quenched the two films, and PET-MAD relaxed them, and then, with every mass set to 25 u, melted the middle of the stack at 5000 K, held it at 3200 K for 4.5 ps, cooled it to 1400 K in 9 ps and then to 100 K, and relaxed it. r²SCAN in VASP at 420 eV (PAW, Γ point, dipole correction) then relaxed it for up to 12 steps, towards 0.12 eV/Å. Atoms tagged 0 stayed where the potentials put them, and those tagged 2 moved as one body. A threshold shift is the vacuum step of a blank, which is the same stack with a layer of HfO₂, less this stack's. The learned potential is poor for open 4f shells, so it melted Y in place of Gd, and only the DFT relaxation tells the two apart. There Gd is trivalent, with its 4f electrons held in the core, so their levels are left out of the gap. Our DFT code has no PAW file of Eu, Gd or Yb with 4f in the core, so VASP calculated these cells. The undoped ones are our DFT code's.", "check_against_measurements": "This method missed its check: for six elements, differences between mean shifts were 0.32 V off, where 0.25 was allowed and predicting no change gives 0.44. That supports a large change's direction, and not its size. The other quantities are unchecked. Measured with Gd alone, in other stacks: about −0.35 V from a cap of unknown dose, though +0.11 V without the gate's silicon overlayer (Caraveo-Frescas et al., Applied Physics Letters, 2012). No measured shift was compared for Ge.", "limits": "There is no silicon channel, gate metal or fixed charge, and the layer was put at the interface by hand. The potentials have no explicit long-range electrostatics. PET-MAD's energies favour large dipoles more than r²SCAN's do, so it probably exaggerates differences between layers. The slab's free faces can set its gap. The melt's height is fixed by an assumed volume for each oxide, which the added thickness mostly repeats.", "note": "This is one small glass. Its step scatters from glass to glass by 0.6 to 1.2 V, depending on the layer, so only the mean of many is a prediction. A state's shares are of its weight inside VASP's PAW spheres, and another division would give other shares.", "zero_of_the_shifts": "The blank only adds HfO₂ to HfO₂, which should shift nothing, yet its vacuum step lies 0.26 ± 0.05 V from that of the stack with no layer, for an unknown cause. So the zero of these shifts is unsure by about that much, and those from the blank were mostly more negative than the measured ones.", "threshold_shift_of_all_cells_V": {"mean": -0.382, "standard_error": 0.074, "cells": 127, "mean_from_the_stack_with_no_layer": -0.122}, "r2SCAN": {"vacuum_step_hafnia_less_silica_eV": -0.112, "slab_gap_eV": 3.806, "highest_filled_state_shares": {"O": 0.94, "Si": 0.0, "Hf": 0.06, "Gd": 0.0, "Ge": 0.0}, "lowest_empty_state_shares": {"O": 0.38, "Si": 0.07, "Hf": 0.17, "Gd": 0.26, "Ge": 0.12}, "threshold_shift_V": -1.408, "largest_force_left_eV_per_angstrom": 1.885, "dopants": {"Gd": {"effective_coordination_number": 4.8, "oxygen_bond_angstrom": 2.266, "share_of_its_oxygens_on_Si": 0.19, "share_of_its_oxygens_on_Hf": 0.74}, "Ge": {"effective_coordination_number": 3.93, "oxygen_bond_angstrom": 1.774, "share_of_its_oxygens_on_Si": 0.12, "share_of_its_oxygens_on_Hf": 0.62}}, "Si_O_Si_bridges": 47, "oxygens_on_one_Si": 3, "O_O_bonds": 0}, "structure_from_the_learned_potentials": {"cell_angstrom": [10.5, 10.5, 29.0], "elements": "O Si O Si O O O Si O O Si Si O O Si Si O Si O Si O O O O O O Si O O Si Si O Si O O O O O O O O O Si O Si Si Si Si O O O O O O O O Si Si O O O O Si Si O O Si O O O O Si O O Hf O Hf O O O O O O O Hf Hf O Hf O O O O O O O O O O O Hf O Hf O O O Hf Hf O Hf O Hf O O O O Hf O O O O O Hf Hf Hf O Hf O Hf O O O O O Hf Hf O Hf Hf Hf O Hf O Hf O O O O O Gd Gd Gd O O Gd Gd Ge O Gd O O O O O O Ge", "tags": "100110101110011100010110001110011100100000011001011110001000101100111110121121111111111222122111222222212111222122212121222111112221211222211122111111111111111111111", "positions_angstrom": [[5.569, 0.553, 11.729], [8.084, 5.656, 6.441], [2.458, 1.23, 7.637], [0.798, 1.673, 11.524], [4.083, 6.177, 9.778], [4.621, 7.228, 5.346], [2.573, 3.163, 9.682], [8.967, 0.831, 7.025], [8.261, 3.924, 15.965], [5.823, 8.271, 10.378], [3.077, 3.465, 11.186], [7.81, 8.662, 6.643], [7.625, 8.585, 8.276], [8.327, 6.675, 10.618], [3.112, 6.448, 11.059], [6.641, 9.243, 9.4], [8.011, 5.58, 8.07], [2.859, 3.557, 5.608], [8.404, 7.239, 6.114], [7.689, 6.164, 12.039], [5.014, 1.647, 7.084], [10.315, 8.585, 13.278], [8.112, 4.582, 12.321], [6.356, 9.006, 6.011], [0.539, 3.223, 7.806], [4.599, 8.04, 7.81], [5.751, 2.081, 11.101], [10.026, 2.626, 11.695], [6.066, 6.218, 11.947], [5.016, 5.669, 5.76], [3.93, 6.607, 8.236], [7.553, 10.215, 10.335], [1.229, 7.389, 9.047], [2.83, 4.972, 11.675], [9.648, 1.973, 6.077], [4.716, 5.544, 7.338], [1.052, 0.998, 10.085], [10.43, 6.488, 8.794], [6.643, 5.344, 5.676], [5.637, 10.237, 8.599], [2.336, 6.854, 7.994], [2.965, 3.714, 7.22], [6.07, 1.26, 8.231], [7.3, 2.106, 11.672], [5.46, 7.772, 11.884], [10.417, 3.417, 6.287], [4.815, 8.59, 6.28], [9.92, 9.807, 12.398], [9.85, 0.458, 8.32], [9.955, 9.61, 10.785], [8.419, 10.437, 12.781], [2.141, 2.438, 12.099], [1.734, 7.115, 10.566], [3.967, 4.629, 5.013], [7.546, 1.38, 7.584], [0.984, 8.976, 8.885], [7.251, 0.422, 11.762], [3.644, 0.997, 6.495], [3.87, 9.921, 6.065], [9.304, 4.615, 6.056], [4.608, 3.104, 11.585], [1.226, 3.705, 5.304], [9.042, 5.85, 9.351], [9.634, 4.188, 11.777], [8.76, 9.914, 6.238], [3.258, 1.998, 5.248], [0.18, 10.232, 9.477], [3.861, 7.499, 12.033], [5.823, 2.226, 9.498], [9.59, 4.561, 10.192], [0.57, 0.509, 12.618], [2.073, 2.758, 8.172], [8.113, 0.539, 17.227], [3.256, 9.102, 22.165], [8.84, 5.623, 17.065], [8.572, 7.429, 20.394], [1.504, 7.987, 22.45], [1.452, 7.847, 20.08], [0.508, 9.326, 17.523], [8.678, 8.856, 15.751], [9.23, 10.155, 19.616], [5.179, 5.276, 19.646], [2.92, 2.398, 18.203], [1.708, 5.279, 19.946], [3.236, 1.308, 19.845], [3.528, 6.278, 19.903], [1.568, 0.086, 19.742], [10.254, 0.074, 23.553], [8.503, 4.172, 23.979], [5.002, 4.171, 23.987], [5.63, 9.69, 15.681], [8.506, 1.366, 23.928], [1.506, 9.426, 23.977], [4.81, 7.412, 14.962], [10.19, 4.894, 18.472], [2.714, 4.719, 17.298], [10.253, 9.102, 22.164], [8.503, 9.424, 23.979], [5.004, 6.615, 23.93], [3.255, 5.322, 23.555], [10.251, 1.325, 21.969], [3.256, 0.071, 23.556], [1.501, 6.616, 23.922], [7.914, 6.774, 13.525], [1.5, 1.367, 23.926], [1.396, 3.772, 18.613], [10.392, 6.52, 19.801], [0.048, 2.258, 18.091], [6.754, 0.072, 23.556], [3.256, 3.852, 22.164], [8.502, 2.736, 22.453], [8.591, 2.592, 20.291], [6.75, 3.853, 22.166], [3.256, 1.325, 21.973], [5.004, 9.423, 23.983], [3.421, 6.334, 16.177], [6.749, 6.576, 21.974], [4.92, 7.779, 20.354], [6.752, 9.104, 22.163], [1.49, 2.587, 20.331], [10.254, 6.574, 21.969], [8.503, 7.987, 22.453], [6.752, 5.321, 23.557], [2.178, 9.07, 18.517], [6.948, 8.612, 18.392], [10.169, 1.304, 19.882], [0.68, 3.287, 15.008], [7.058, 8.181, 14.86], [1.507, 4.174, 23.979], [3.255, 6.575, 21.972], [5.007, 1.366, 23.932], [3.805, 2.137, 15.392], [8.505, 6.613, 23.923], [4.219, 3.233, 16.865], [8.893, 9.244, 17.929], [10.255, 3.85, 22.164], [5.004, 7.985, 22.454], [1.506, 2.736, 22.452], [10.255, 5.322, 23.552], [5.823, 2.393, 17.73], [6.715, 7.002, 19.69], [3.264, 7.207, 18.14], [5.003, 2.735, 22.456], [6.752, 1.327, 21.972], [3.158, 10.055, 13.99], [9.6, 7.279, 18.058], [2.718, 8.48, 16.109], [2.187, 5.842, 14.708], [9.551, 1.936, 16.221], [2.08, 1.428, 14.372], [6.82, 4.908, 14.713], [7.258, 6.527, 16.015], [3.919, 10.284, 18.623], [5.971, 0.111, 17.634], [0.446, 8.773, 15.329], [4.066, 9.059, 15.024], [7.514, 5.426, 18.662], [6.65, 3.47, 19.536], [4.881, 2.447, 20.359], [10.19, 6.043, 15.538], [6.147, 8.695, 13.001], [0.134, 4.962, 12.791], [4.93, 4.89, 15.862], [0.409, 0.485, 15.34], [0.659, 4.979, 14.529]]}, "structure_after_r2SCAN": {"cell_angstrom": [10.5, 10.5, 29.0], "elements": "O Si O Si O O O Si O O Si Si O O Si Si O Si O Si O O O O O O Si O O Si Si O Si O O O O O O O O O Si O Si Si Si Si O O O O O O O O Si Si O O O O Si Si O O Si O O O O Si O O Hf O Hf O O O O O O O Hf Hf O Hf O O O O O O O O O O O Hf O Hf O O O Hf Hf O Hf O Hf O O O O Hf O O O O O Hf Hf Hf O Hf O Hf O O O O O Hf Hf O Hf Hf Hf O Hf O Hf O O O O O Gd Gd Gd O O Gd Gd Ge O Gd O O O O O O Ge", "tags": "100110101110011100010110001110011100100000011001011110001000101100111110121121111111111222122111222222212111222122212121222111112221211222211122111111111111111111111", "positions_angstrom": [[5.182, 0.215, 11.568], [8.084, 5.656, 6.441], [2.458, 1.23, 7.637], [0.66, 1.627, 11.484], [4.043, 6.117, 9.764], [4.621, 7.228, 5.346], [2.546, 3.162, 9.674], [8.967, 0.831, 7.025], [8.298, 3.777, 15.744], [5.699, 8.12, 10.192], [3.021, 3.398, 11.202], [7.81, 8.662, 6.643], [7.625, 8.585, 8.276], [8.317, 6.661, 10.549], [3.096, 6.399, 11.062], [6.589, 9.188, 9.384], [8.011, 5.58, 8.07], [2.859, 3.557, 5.608], [8.404, 7.239, 6.114], [7.666, 6.13, 11.936], [5.014, 1.647, 7.084], [10.414, 8.455, 13.095], [8.004, 4.512, 12.171], [6.356, 9.006, 6.011], [0.539, 3.223, 7.806], [4.599, 8.04, 7.81], [5.599, 1.763, 11.194], [9.825, 2.514, 11.564], [6.04, 6.242, 11.916], [5.016, 5.669, 5.76], [3.93, 6.607, 8.236], [7.416, 9.976, 10.521], [1.229, 7.386, 9.052], [2.875, 4.923, 11.704], [9.648, 1.973, 6.077], [4.716, 5.544, 7.338], [1.052, 0.971, 10.068], [10.43, 6.488, 8.794], [6.643, 5.344, 5.676], [5.637, 10.237, 8.599], [2.336, 6.854, 7.994], [2.965, 3.714, 7.22], [6.07, 1.26, 8.231], [6.953, 1.634, 12.138], [5.422, 7.778, 11.747], [10.417, 3.417, 6.287], [4.815, 8.59, 6.28], [9.829, 9.721, 12.367], [9.85, 0.458, 8.32], [9.863, 9.623, 10.736], [8.321, 10.143, 12.911], [1.959, 2.455, 12.066], [1.717, 7.062, 10.567], [3.967, 4.629, 5.013], [7.546, 1.38, 7.584], [0.984, 8.976, 8.885], [6.855, -0.146, 12.054], [3.644, 0.997, 6.495], [3.87, 9.921, 6.065], [9.304, 4.615, 6.056], [4.496, 2.885, 11.611], [1.226, 3.705, 5.304], [9.05, 5.836, 9.316], [9.539, 4.094, 11.674], [8.76, 9.914, 6.238], [3.258, 1.998, 5.248], [0.159, 10.218, 9.474], [3.848, 7.493, 12.0], [5.908, 2.101, 9.612], [9.558, 4.513, 10.104], [0.427, 0.478, 12.581], [2.073, 2.758, 8.172], [8.19, 0.322, 17.075], [3.311, 8.887, 21.9], [8.864, 5.444, 16.867], [8.633, 7.263, 20.136], [1.558, 7.773, 22.186], [1.522, 7.634, 19.856], [0.553, 9.098, 17.366], [8.742, 8.662, 15.637], [9.269, 9.986, 19.436], [5.206, 5.061, 19.378], [2.96, 2.218, 17.939], [1.763, 5.078, 19.657], [3.262, 1.136, 19.601], [3.579, 6.059, 19.67], [1.604, -0.089, 19.493], [10.309, -0.14, 23.289], [8.558, 3.958, 23.715], [5.057, 3.957, 23.722], [5.704, 9.568, 15.53], [8.56, 1.152, 23.664], [1.561, 9.212, 23.712], [4.884, 7.304, 14.742], [10.218, 4.694, 18.233], [2.716, 4.552, 17.014], [10.308, 8.888, 21.899], [8.557, 9.21, 23.714], [5.058, 6.4, 23.665], [3.31, 5.107, 23.291], [10.306, 1.11, 21.704], [3.311, -0.143, 23.291], [1.556, 6.402, 23.658], [7.958, 6.779, 13.375], [1.555, 1.153, 23.661], [1.425, 3.577, 18.34], [10.463, 6.313, 19.563], [0.087, 2.067, 17.84], [6.809, -0.142, 23.291], [3.311, 3.638, 21.9], [8.557, 2.522, 22.189], [8.672, 2.401, 20.056], [6.805, 3.639, 21.901], [3.31, 1.111, 21.709], [5.059, 9.208, 23.718], [3.486, 6.186, 16.003], [6.803, 6.361, 21.709], [4.966, 7.567, 20.104], [6.806, 8.889, 21.899], [1.543, 2.408, 20.071], [10.308, 6.36, 21.704], [8.557, 7.773, 22.188], [6.807, 5.107, 23.293], [2.238, 8.88, 18.318], [7.008, 8.408, 18.192], [10.234, 1.122, 19.634], [0.761, 3.193, 14.838], [7.148, 8.062, 14.756], [1.561, 3.96, 23.714], [3.31, 6.361, 21.707], [5.062, 1.151, 23.667], [3.917, 2.014, 15.131], [8.56, 6.399, 23.658], [4.243, 3.082, 16.628], [8.967, 9.025, 17.791], [10.31, 3.636, 21.899], [5.059, 7.771, 22.19], [1.56, 2.522, 22.187], [10.31, 5.108, 23.288], [5.867, 2.265, 17.437], [6.771, 6.812, 19.48], [3.324, 7.0, 17.919], [5.058, 2.52, 22.191], [6.807, 1.113, 21.707], [3.218, 9.894, 13.822], [9.671, 7.07, 17.836], [2.822, 8.387, 16.012], [2.174, 5.877, 14.542], [9.543, 1.698, 15.971], [2.114, 1.267, 14.21], [6.821, 4.719, 14.514], [7.285, 6.37, 15.823], [3.956, 10.094, 18.435], [6.037, -0.04, 17.533], [0.523, 8.463, 15.162], [4.13, 8.937, 14.884], [7.557, 5.265, 18.444], [6.722, 3.27, 19.299], [4.924, 2.226, 20.095], [10.189, 5.926, 15.344], [6.255, 8.866, 12.699], [0.08, 4.846, 12.657], [4.953, 4.764, 15.681], [0.485, 0.254, 15.21], [0.707, 4.88, 14.37]]}, "run_times": ["melt and quench of 2 cells with the learned potential PET-MAD, 64 runs (165 atoms): 3,140 to 6,475 s each on 4 vCPUs (AMD EPYC, Intel Xeon).", "r²SCAN relaxation in VASP, 128 runs (165 atoms): 1,196 to 7,557 s each on 16 vCPUs (AMD EPYC, Intel Xeon).", "HSE06 single point in VASP, 4 runs (165 atoms): 1,632 to 2,377 s each on 16 vCPUs (AMD EPYC)."]}